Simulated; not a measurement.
{"formula": "Ba5Sr4Ca3", "space_group": "P-1", "property": "orbital make-up of the electronic states", "method": {"name": "r²SCAN, with Löwdin's projections of the states", "program": "our DFT code", "known_error": "In our tests on 61 crystals, our DFT code and VASP agreed within 0.05 eV on a centre and 1 point on a share nine times in ten, but another choice of orbitals often changes a share by 10 to 60% of itself, and typically moves a centre by 0.1 eV, or by 0.3 for an early metal's d and 0.7 for a metal's p."}, "notes": ["Our DFT code projects the states on free atoms' orbitals, made orthogonal by Löwdin's method, and our own script averages over energy, so counts and shares are approximate."], "caution": "Some of these results are doubtful; see the notes after them.", "structure": {"cell": {"a": 8.088, "b": 8.44, "c": 10.739, "alpha": 103.56, "beta": 97.22, "gamma": 100.83}, "sites": [["Ba", "1a", 0, 0, 0], ["Ba", "2i", 0.3094, 0.5064, 0.3416], ["Ba", "2i", 0.4868, 0.7476, 0.9974], ["Sr", "2i", 0.1582, 0.278, 0.671], ["Sr", "2i", 0.3279, 1.0118, 0.3458], ["Ca", "1c", 0, 0.5, 0], ["Ca", "2i", 0.1734, 0.7871, 0.6684]], "relaxed_in": "r²SCAN", "starting_structure": "a calculated one from the Alexandria database"}, "values": {"filled_shells": null, "shares_at_the_fermi_level_percent": null}, "ground_state": {"method": "r²SCAN", "program": "our DFT code", "energy_above_hull_meV_per_atom": 20, "magnetic_order": "ferromagnetic", "kind_of_order_is_decided_in_this_method": false}, "notes_on_the_results": {"notes": ["A run for this analysis departs from the ground state's: a moment differs by 1.02 μB. So one of the two isn't converged, or they are in different states. For that reason its figures, which follow, don't count as the crystal's values. Filled states per atom, of the shells that this analysis covers, with their centre, and in brackets their mean energies around the 10% and the 90% mark: Ba 5p, 6.0 electrons at −14.63 eV (−14.78 to −14.52). Energies are from the Fermi level, and states are counted down to −17 eV. A shell may have gaps between its marks, and a little weight in a distant band can pull either one far out.", "A run for this analysis departs from the ground state's: a moment differs by 1.02 μB. So one of the two isn't converged, or they are in different states. For that reason its figures, which follow, don't count as the crystal's values. States at the Fermi level, per eV and per atom of each element: Ba 5d 0.648, Sr 4d 0.488 and Ca 3d 0.316. So the states there are 41% Ba 5d, 25% Sr 4d, 12% Ca 3d and 23% in other orbitals. The d shells of Ba, Sr and Ca are wide enough to take in part of their neighbours' states, so their shares can be too high. All the states, of both spins, per eV and atom: 0.660 at the Fermi level. Below it they average 0.816 over 0.3 eV and 0.932 over 1.5 eV, and above it 0.981 and 1.824. Within 1.5 eV of the Fermi level, and averaged over about 0.1 eV, that density is highest (2.33) at +1.35 eV. It is lowest (0.60) at the lower end of that range.", "The remaining notes are on the crystal's structure and ground state.", "Another structure of this formula, one from Alexandria in space group P-1 too, with much the same sites, lies 14 meV per atom below the crystal.", "The magnetic order is undecided, since a rougher run with opposed spins, which are slight within the atomic spheres, ended near or below parallel spins and wasn't followed up. DFT often gives a metal weak moments that the real one lacks, so this one's may not be real."]}, "run_times": {"this_property": ["Our DFT code, r²SCAN single point with density of states, 2 runs (12 atoms, 100 k-points, 567-point k-mesh for the density of states, spin-polarised): 36 to 44 min each on 16 vCPUs (AMD EPYC).", "Our DFT code, r²SCAN single point with density of states, 2 runs (12 atoms, 294 k-points, 567-point k-mesh for the density of states, spin-polarised): 43 to 47 min each on 32 vCPUs (Intel Xeon).", "Together these used 70 vCPU-hours.", "Of these, the runs added for the analysis of the shells (methods run: r²SCAN) used 35 vCPU-hours.", "Of these, the runs added for the analysis of the Fermi level (methods run: r²SCAN) used 35 vCPU-hours.", "A calculation may also rest on runs that weren't added for it."]}}